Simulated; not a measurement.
{"formula": "Cu2PuBr6", "space_group": "P2_1/c", "property": "effective masses", "method": {"name": "r²SCAN+rVV10 without spin–orbit coupling or phonons, as the bare bands' conductivity masses, averaged over each edge's carriers at 300 K", "program": "The DFT code and BoltzTraP2 26.3.1"}, "notes": ["A carrier's mass is the harmonic mean over directions.", "The distance to the next band is the least at one k-point, among the states within 0.1 eV of the edge.", "A density-of-states mass is that of one band with both spins which would hold as many carriers.", "The moments are held in their order, which a real crystal may have lost at 300 K. Another order, even of nearly the same energy, can halve or double a heavy mass.", "In reality an actinide's 5f bands are much changed by spin–orbit coupling and by correlation, which are left out, so the figures for any edge that is made of them are only a rough guide.", "Coordinates of k are in the reciprocal axes of the conventional cell.", "The remaining notes are on the crystal's structure and ground state.", "r²SCAN binds monovalent Cu in halides too weakly against divalent Cu and the metal, by 0.3 to 0.5 eV for each Cu atom in our tests against measurement. So it makes the real CuCl, CuBr and CuI unstable, and halides with less Cu too stable.", "A partly filled 5f shell has several states in r²SCAN, and a calculation can end in one that is up to 0.1 eV per atom above the lowest, with another gap and another ranking of the magnetic orders.", "r²SCAN puts the filled 5f levels of plutonium too high and the empty ones too low, so the real gap may be much wider than r²SCAN's, as it was by 1.5 to 2 eV in our tests of three dioxides.", "r²SCAN+rVV10 can choose the wrong magnetic order, or give one to a crystal that really has none."], "caution": "Some of these results are doubtful; see the notes after them.", "values": {"electron_mass_mₑ": 11, "electron_masses_by_direction_mₑ": {"at 5° from c": 5.4, "along b": 18, "at 5° from the normal to the bc plane": 31}, "electron_density_of_states_mass_mₑ": 5.5, "effective_density_of_conduction_states_at_300_K_per_cm3": 3.3e+20, "conduction_bottom_at": "zone-boundary point k = (0.5, 0, 0)", "distance_to_the_next_conduction_band_of_its_spin_eV": 0.0, "distance_to_the_conduction_bottom_of_the_other_spin_eV": 1.54, "hole_mass_mₑ": 11, "hole_masses_by_direction_mₑ": {"along b": 7.0, "along c": 12, "normal to the bc plane": 19}, "hole_density_of_states_mass_mₑ": 8.1, "effective_density_of_valence_states_at_300_K_per_cm3": 5.8e+20, "valence_top_at": "near k = (0.33, 0, −0.25)", "distance_to_the_next_valence_band_of_its_spin_eV": 0.0, "distance_to_the_valence_top_of_the_other_spin_eV": 0.14}, "structure": {"cell": {"a": 6.407, "b": 6.672, "c": 13.341, "beta": 117.46}, "sites": [["Cu", "4e", 0.546, 0.1479, 0.1502], ["Pu", "2a", 0, 0, 0], ["Br", "4e", 0.0632, 0.6717, 0.3253], ["Br", "4e", 0.2587, 0.1686, 0.4978], ["Br", "4e", 0.4129, 0.6814, 0.6676]], "relaxed_in": "r²SCAN+rVV10", "starting_structure": "a calculated one from the Alexandria database"}, "ground_state": {"method": "r²SCAN+rVV10", "program": "dft", "energy_above_hull_meV_per_atom": 23, "magnetic_order": "ferromagnetic"}, "notes_on_the_results": {"notes": ["HSE06 puts the conduction bottom at Γ, so the electrons' masses may differ from these.", "HSE06 puts the valence top at zone-boundary point k = (0.5, 0, 0), so the holes' masses may differ from these.", "The gap of these bands, 0.30 eV, is well under HSE06's, 1.30, so their edges may be other states than the real ones, or have other shapes.", "The remaining notes are on the crystal's structure and ground state.", "The crystal's relaxation moved far from the starting structure.", "The crystal's strongest bonds, judged by their lengths, formed chains before its relaxation, and now form a three-dimensional network.", "The ground state's moments on plutonium are the spins alone, without the orbital moments that spin–orbit coupling brings. The real moments on plutonium, and their order, may be quite different, or they may vanish."], "on_the_method": {"known_error": "We have no test on magnets or on bands as narrow as its electrons' and holes', whose masses depend strongly on the functional, and whose real carriers often hop as small polarons."}}, "run_times": {"this_property": ["r²SCAN+rVV10 single point with band energies, 8 runs (18 atoms, 72 k-points, spin-polarised): from 2.6 min (bands at 160 k-points) to 5.7 min (bands at 237 k-points) on 16 vCPUs (Intel Xeon), summing to 33 min.", "BoltzTraP2, band interpolation and Boltzmann transport (18 atoms, 24 bands, 346 irreducible k-points): 7 s on 4 vCPUs (AMD EPYC).", "Together these used 8.8 vCPU-hours."]}}